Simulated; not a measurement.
{"material": "amorphous Zn₇₆Mg₂₄ oxide", "family": "amorphous oxide semiconductors", "design": {"base": "Zn", "second": "Mg", "second_percent": 24, "third": null, "third_percent": 0, "fourth": null, "fourth_percent": 0}, "nominal_atomic_percent": {"Mg": 12.0, "O": 50.0, "Zn": 38.0}, "method": "One cell of this glass, which learned potentials quenched from the melt and DFT then relaxed. One cell's values scatter about the glass's. Springs kept the hot anions from pairing. So fast a quench leaves more disorder than a real glass has, and the composition may really crystallise or unmix. VASP then calculated the cells in r²SCAN+rVV10 at one k-point, without spin. A learned potential proposes how the ions follow a strain or a field, and directions in which it slides are pinned. That can leave one cell's modulus a fifth too high. The moduli are Voigt's averages, an upper bound. Neighbours are counted within 1.32 times the cation's usual distance to its three nearest anions, and their means are over the cations. The mean bond length averages each kind of bond's median. The formation energy is from the elements' crystals and molecules, with no correction. The electrons' responses are plain r²SCAN's. The spectrum is of independent electrons on a finer mesh, with the empty bands raised by HSE06's shift. Tauc's line is fitted where α is 30,000 to 200,000 per cm, and no gap is given where it ends well below the cells' lowest transitions. The index is at 633 nm, from ε∞ in a finite field, with that spectrum's dispersion.", "check_against_measurements": {"summary": "Against measurements on dense films and bulk glasses of oxides and oxynitrides, this method's mean error, and its root-mean-square error in a change, were: density 1% low and 5% (45 cases); Young's modulus 18% low and 21% (29 cases); index 1% high and 3% (34 cases); dielectric constant κ 3% low and 37% (76 cases); Tauc gap 13% low and 23% (31 cases, and 1 with no value). Over amorphous materials of all sorts, they were 1% high and 2% for 50 bond lengths, and 1% high and 13% for 53 coordination numbers. No formation energy or thermal conductivity was compared.", "properties": {"density": {"bar": "met", "least_change_taken_as_resolved": "12%"}, "Young's modulus": {"bar": "missed, with an error in a change of 21% (23% among films), against a bar of 11% and 64% for predicting no change", "least_change_taken_as_resolved": "26%"}, "refractive index": {"bar": "missed, with an error in a change of 4.1% among films, against a bar of 3.5% and 19% for predicting no change", "least_change_taken_as_resolved": "7%"}, "dielectric constant κ": {"bar": "missed, with an error in a change of 37% (45% among films), against a bar of 15% and 90% for predicting no change", "least_change_taken_as_resolved": "57%"}, "mean bond length": {"bar": "missed, with an error in a change of 2.7% among films, against a bar of 2% and 22% for predicting no change", "least_change_taken_as_resolved": "4%"}, "mean coordination number": {"bar": "missed, with an error in a change of 13% (15% among films), against a bar of 10% and 69% for predicting no change", "least_change_taken_as_resolved": "17%"}}}, "atoms_in_the_cell": {"Mg": 12, "O": 50, "Zn": 38}, "density_g_per_cm3": 4.89, "youngs_modulus_gpa": 96.023, "mean_coordination": 4.14, "mean_bond_length_angstrom": 1.983, "formation_energy_ev_per_atom": -1.818, "bulk_modulus_gpa": 97.484, "shear_modulus_gpa": 35.941, "failures": [], "structure_from_the_learned_potential": {"cubic_cell_side_angstrom": 10.773, "positions_angstrom": {"Mg": [[6.112, 7.446, 7.065], [4.05, 2.093, 5.619], [9.408, 0.294, 10.001], [5.707, 3.169, 2.7], [3.676, 7.904, 4.899], [1.324, 2.824, 5.503], [6.419, 0.429, 7.558], [3.796, 4.633, 0.41], [10.59, 2.781, 8.329], [4.036, 5.623, 3.309], [9.458, 0.468, 6.922], [8.941, 8.237, 6.659]], "O": [[3.344, 0.757, 10.098], [0.555, 10.514, 10.428], [5.608, 2.779, 4.636], [9.977, 4.582, 7.84], [7.344, 7.98, 5.489], [8.796, 1.701, 0.756], [9.792, 4.763, 1.198], [6.058, 9.349, 7.903], [2.671, 6.127, 4.674], [2.802, 10.456, 2.019], [5.857, 1.478, 1.562], [4.472, 0.883, 7.088], [9.082, 1.646, 8.643], [7.529, 4.477, 9.613], [7.813, 10.036, 10.649], [2.355, 5.794, 8.034], [2.823, 8.161, 10.205], [10.678, 7.17, 6.363], [2.517, 1.737, 4.356], [2.102, 5.436, 0.729], [5.173, 6.04, 0.053], [4.843, 9.582, 4.677], [9.983, 9.739, 5.689], [7.687, 3.543, 6.401], [0.095, 0.022, 2.858], [9.249, 6.082, 3.742], [10.69, 2.013, 6.526], [7.759, 10.106, 3.127], [0.491, 7.821, 1.758], [3.737, 7.468, 2.604], [4.205, 3.678, 9.518], [1.196, 3.073, 9.62], [1.994, 8.939, 4.487], [3.974, 3.936, 2.263], [7.196, 4.18, 1.959], [9.277, 9.707, 8.28], [1.647, 9.146, 7.897], [10.582, 6.967, 9.547], [8.712, 2.315, 3.551], [4.081, 7.892, 6.784], [5.805, 5.736, 4.125], [5.294, 9.328, 1.143], [1.11, 2.47, 1.568], [6.339, 1.693, 9.022], [2.899, 3.457, 6.547], [0.092, 4.089, 4.64], [7.73, 7.282, 1.85], [7.58, 0.441, 6.014], [5.354, 5.488, 7.172], [7.832, 7.241, 8.151]], "Zn": [[9.634, 6.678, 1.856], [7.389, 2.078, 5.067], [0.713, 4.17, 0.522], [1.9, 10.765, 3.794], [9.579, 3.668, 6.04], [10.216, 1.757, 2.263], [8.335, 3.616, 0.436], [2.962, 7.6, 8.316], [4.395, 1.856, 8.85], [10.772, 8.772, 8.933], [1.829, 7.469, 3.097], [1.598, 1.496, 10.701], [7.629, 1.12, 2.393], [8.815, 5.812, 8.886], [6.897, 1.024, 10.689], [7.21, 9.092, 1.469], [9.496, 10.062, 3.948], [5.651, 4.976, 9.042], [3.43, 5.398, 6.38], [9.033, 4.232, 3.102], [2.595, 2.73, 2.726], [6.153, 4.558, 5.628], [4.319, 9.409, 2.853], [6.68, 5.835, 1.187], [7.702, 2.978, 8.311], [2.406, 9.964, 9.511], [0.917, 8.892, 6.083], [1.296, 6.979, 0.045], [7.551, 8.925, 9.088], [0.477, 6.041, 7.853], [2.567, 3.884, 8.473], [0.068, 5.953, 4.924], [7.42, 6.806, 3.947], [6.78, 9.744, 4.887], [4.373, 0.319, 0.931], [0.953, 9.743, 1.422], [4.384, 9.779, 6.788], [4.296, 7.707, 0.626]]}}, "structure_relaxed_by_dft": {"cubic_cell_side_angstrom": 10.669, "positions_angstrom": {"Mg": [[6.047, 7.33, 7.007], [4.005, 2.107, 5.551], [9.336, 0.255, 9.904], [5.68, 3.105, 2.647], [3.983, 7.59, 4.631], [1.295, 2.828, 5.394], [6.287, 0.363, 7.461], [3.729, 4.506, 0.36], [10.496, 2.76, 8.301], [3.64, 5.455, 3.033], [9.395, 0.452, 6.856], [8.88, 8.084, 6.581]], "O": [[3.298, 0.795, 9.96], [0.575, 10.423, 10.302], [5.555, 2.784, 4.574], [9.843, 4.525, 7.83], [7.256, 7.858, 5.448], [8.768, 1.668, 0.766], [9.73, 4.79, 1.23], [5.879, 9.197, 7.839], [2.378, 6.01, 4.505], [2.809, 0.031, 2.043], [5.879, 1.48, 1.506], [4.38, 0.827, 6.954], [8.987, 1.632, 8.589], [7.452, 4.442, 9.646], [7.721, 9.952, 10.534], [2.347, 5.759, 8.009], [2.8, 8.093, 10.107], [10.599, 7.044, 6.332], [2.492, 1.678, 4.379], [2.187, 5.468, 1.015], [5.073, 5.949, 0.023], [4.853, 9.466, 4.588], [9.93, 9.598, 5.643], [7.577, 3.582, 6.322], [0.115, 0.022, 2.904], [9.167, 6.137, 3.766], [10.619, 2.009, 6.499], [7.698, 9.947, 3.081], [0.462, 7.855, 1.742], [3.655, 7.456, 2.569], [4.165, 3.613, 9.386], [1.207, 3.158, 9.573], [2.121, 8.838, 4.488], [3.923, 3.702, 2.153], [7.166, 4.195, 2.071], [9.197, 9.593, 8.202], [1.683, 9.062, 7.804], [10.49, 6.878, 9.537], [8.618, 2.279, 3.542], [4.017, 7.671, 6.585], [5.367, 5.902, 4.175], [5.19, 9.278, 1.114], [1.093, 2.445, 1.572], [6.268, 1.692, 8.856], [2.87, 3.506, 6.417], [10.666, 4.019, 4.533], [7.58, 7.193, 1.827], [7.522, 0.423, 5.98], [5.312, 5.417, 7.123], [7.752, 7.145, 8.099]], "Zn": [[9.512, 6.7, 1.875], [7.327, 2.069, 5.051], [0.786, 4.187, 0.68], [1.828, 10.629, 3.943], [9.472, 3.69, 6.022], [10.153, 1.786, 2.368], [8.319, 3.572, 0.535], [3.02, 7.543, 8.232], [4.331, 1.833, 8.668], [0.03, 8.66, 8.844], [1.742, 7.463, 3.116], [1.554, 1.527, 10.571], [7.606, 1.059, 2.364], [8.75, 5.775, 8.934], [6.907, 1.102, 10.516], [7.091, 8.999, 1.426], [9.409, 9.841, 3.901], [5.602, 4.925, 8.956], [3.38, 5.457, 6.3], [9.018, 4.245, 3.168], [2.745, 2.217, 2.548], [6.005, 4.555, 5.509], [4.184, 9.443, 2.811], [6.624, 5.718, 1.074], [7.634, 2.999, 8.223], [2.419, 9.891, 9.385], [0.97, 8.715, 6.016], [1.318, 6.915, 0.125], [7.444, 8.837, 8.986], [0.475, 5.95, 7.825], [2.549, 3.843, 8.327], [0.257, 5.908, 4.799], [7.237, 6.729, 3.867], [6.76, 9.641, 4.844], [4.412, 0.378, 0.811], [0.964, 9.761, 1.425], [4.242, 9.613, 6.553], [4.255, 7.621, 0.641]]}}, "run_times": ["melt and quench on the learned potential PET-MAD-S 1.6, 3 runs (100 atoms): 2,295 to 3,267 s each on 16 vCPUs (AMD EPYC, Intel Xeon).", "r²SCAN+rVV10 relaxation in VASP, 6 runs (100 atoms): 528 to 2,744 s each on 16 vCPUs (AMD EPYC).", "r²SCAN response to a field in VASP, 4 runs (100 atoms): 1,009 to 2,967 s each on 16 vCPUs (AMD EPYC, Intel Xeon).", "r²SCAN response to a field in VASP (again, by damped steps, as the Born charges had missed their sum rule) (100 atoms): 2,589 s on 16 vCPUs (AMD EPYC).", "r²SCAN+rVV10 force constants in VASP, 4 runs (100 atoms): 1,101 to 1,962 s each on 16 vCPUs (AMD EPYC, Intel Xeon).", "r²SCAN+rVV10 elastic constants in VASP, 6 runs (100 atoms): 1,686 to 2,115 s each on 16 vCPUs (AMD EPYC, Intel Xeon).", "HSE06 levels in VASP, 4 runs (100 atoms): 208 to 297 s each on 16 vCPUs (AMD EPYC, Intel Xeon).", "r²SCAN optical spectrum in VASP, 4 runs (100 atoms): 1,025 to 1,830 s each on 16 vCPUs (AMD EPYC).", "melt and quench on the learned potential PET-MAD-S 1.6 (with VASP's single points, to correct its pressure), 3 runs (100 atoms): 1,778 to 3,107 s each on 16 vCPUs (AMD EPYC, Intel Xeon)."]}